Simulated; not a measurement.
{"formula": "GeSi3O8", "space_group": "P3_221", "property": "piezoelectric response", "method": {"name": "r²SCAN, from the Berry phases and stresses of strained cells, the Born charges and the vibrations at Γ, at 0 K", "program": "dft", "known_error": "In our tests of r²SCAN on three crystals like wurtzite, d₃₃ was 2 to 20% from the measured one, and a soft crystal's coefficients, or those whose electrons' and atoms' parts largely cancel, can be much further off."}, "notes": ["The coefficients are the independent ones of one domain, in Voigt's notation, with x along a and y in the plane of a and b. e is for a held strain, and d for a free crystal.", "The remaining notes are on the crystal's structure and ground state.", "The gap in r²SCAN is typically 20 to 30% too narrow, by our tests."], "values": {"largest_longitudinal_e_C_per_m2": 0.2, "largest_longitudinal_d_pC_per_N": 3.1, "largest_shear_d_pC_per_N": 6.2, "size_of_hydrostatic_d_pC_per_N": 0.0, "largest_longitudinal_g_mV_m_per_N": 71.6, "largest_thickness_coupling_k2_percent": 1.2, "largest_shear_thickness_coupling_k2_percent": 2.9, "largest_clamped_film_e31f_C_per_m2": 0.26, "largest_harvesting_figure_GPa": 1.5, "e_C_per_m2": {"e11": 0.2, "e14": 0.09}, "d_pC_per_N": {"d11": 3.1, "d14": 0.3}, "elastic_constants_GPa": {"C11": 79.2, "C12": 16.1, "C13": 19.5, "C33": 110, "C44": 53.3, "C14": 11.4}}, "structure": {"cell": {"a": 9.877, "c": 5.465}, "sites": [["Ge", "3a", 0.2359, 0, "2/3"], ["Si", "3a", 0.7296, 0, "2/3"], ["Si", "6c", 0.232, 0.5026, 0.6811], ["O", "6c", 0.0582, 0.8527, 0.5585], ["O", "6c", 0.0658, 0.3701, 0.5717], ["O", "6c", 0.1408, 0.7072, 0.2306], ["O", "6c", 0.2095, 0.6407, 0.7957]], "relaxed_in": "r²SCAN", "starting_structure": "an ordered model of a disordered alloy, made by putting other elements into a structure from the Materials Project or the Crystallography Open Database and relaxing it with the learned potential PET-OMat"}, "ground_state": {"method": "r²SCAN", "program": "dft", "energy_above_hull_meV_per_atom": 22, "magnetic_order": "none"}, "notes_on_the_results": {"notes": ["The longitudinal e is largest in size along a, at +0.20 C/m². Of that, −0.16 comes from the electrons with the atoms held, and +0.36 from the atoms' shifts.", "A plate's most nearly longitudinal thickness vibration has a coupling k² of up to 1.2%, with the plate's normal along a. Along it, the static permittivity with the cell held is 4.7, and the stiffness against stretching is 79 GPa. A shear thickness vibration's k² is up to 2.9%, with the normal along (x, y, z) = (0.00, 1.00, 0.03). Its motion is along (x, y, z) = (1.00, 0.00, 0.00), with an e of 0.20 C/m² in size and a stiffness at zero field of 32.2 GPa. The static permittivity along that normal is 4.7.", "In a film that its substrate holds in the plane, the transverse coefficient e₃₁,f, which is the charge on its faces for a stretch in the plane, is up to 0.26 C/m² in size, with the film's normal along a. With that normal, e₃₁,f is −0.26 C/m² for a stretch along (x, y, z) = (0.00, 0.96, −0.27), against −0.03 for one across that. Of the −0.26, +0.21 comes from the electrons with the atoms held, and −0.47 from the atoms' shifts, to which the vibration at 1001 cm⁻¹ (76% O and 22% Si, by kinetic energy) gives −0.24. The harvesting figure e₃₁,f²/ε is up to 1.5 GPa, with the normal along a, where the film's relative permittivity is 4.8.", "In size, the largest longitudinal d is 3.1 pC/N, along a. The largest voltage coefficient g of a plate with electrodes on its faces, which is d over the free crystal's permittivity, both along its normal, is 71.6 mV m/N, along a. The largest shear coefficient of any cut is 6.2 pC/N in size, with the field along (x, y, z) = (0.00, 1.00, 0.03), and the shear in a plane that contains the field. The crystal isn't polar, so an equal pressure on all sides gives no polarisation."]}, "run_times": {"this_property": ["r²SCAN DFPT Γ-point phonons, permittivity and Born charges with their ground state (36 atoms, 36 k-points, 36-point k-mesh for the density and further k-points of its own for the field's response): 1.9 min on 16 vCPUs (AMD EPYC).", "r²SCAN single point with Berry-phase polarisation (36 atoms, 45 k-points): 89 s on 4 vCPUs (AMD EPYC).", "r²SCAN single point with Berry-phase polarisation, 4 runs (36 atoms, 45 k-points): 59 to 84 s each on 16 vCPUs (AMD EPYC), summing to 4.7 min.", "Together these used 1.9 vCPU-hours."]}}